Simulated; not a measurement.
{"material": "Fm-3m Co₂MnSi(110) on Pm-3m ScAl₃(110)", "family": "joints between two conductors", "design": {"substrate": "ScAl3", "film": "Co2MnSi", "fit": 1}, "method": "One abrupt interface between two stoichiometric slabs in vacuum, at 0 K, with the film strained to the substrate. Each crystal was relaxed beforehand in r²SCAN+rVV10 in VASP. The learned potential PET-MAD ranked its faces and endings, and with D3 chose the arrangement, and but for a ferromagnet set the film's thinning and inner displacements and each slab's far face, which DFT holds as they are. r²SCAN+rVV10 in our DFT code (PAW, 480 eV, dipole correction) relaxed up to 6 Å on each side of the interface, and the same atoms of each slab alone, for up to three pairs of endings. The values are those of the pair with the highest work of separation less what its two cuts cost in the potential.", "check_against_measurements": {"summary": "The works were compared with published values for 30 pairs. The 6 pairs of solid elements, whose values rest on estimated surface energies, were 0.27 J/m² off (root mean square), but the 24 of a metal on a carbide, nitride or boride, mostly measured as liquid drops and then raised by 28% (the median by which the solid metals' calculated surface energies exceed their liquids' measured surface tensions), were 1.3 J/m² too high on average, and their differences hardly beat predicting none (1.15 against 1.26 J/m²). The work functions of 41 faces, nearly all of elements, were 0.31 eV off, and 0.11 eV too low on average. Works between other compounds, and the distance, are unchecked. About a fifth of the library was added after this comparison: most of its magnets, ordered alloys and semimetals, every crystal of over 24 atoms, and those with Pr, Nd or a noble gas.", "properties": {"work of separation": {"bar": "missed, with an error in a change of 1.18 J/m², against a bar of 0.45 and 1.44 for predicting no change", "least_change_taken_as_resolved": "1.45 J/m²"}, "contact potential": {"bar": "missed, with an error in a change of 0.41 eV, against a bar of 0.30 and 0.82 for predicting no change", "least_change_taken_as_resolved": "0.45 eV"}}}, "known_limit": "Where a line on other endings gives only their values, their warnings weren't printed. Such an ending may have a field, charge in its bands, next to no gap or rearranged atoms, as about half of those in a test of junctions did.", "warnings": ["Nothing tests whether the two crystals would react, or whether this interface could be grown. Other faces, endings or oxygen contents can give very different values."], "substrate": {"formula": "ScAl3", "space_group": "Pm-3m", "lattice_lengths_A": [4.079, 4.079, 4.079], "face": "(110)", "cells_in_the_ending": 1, "outer_planes_before_relaxing": "Al₂, ScAl at 1.4 Å, Al₂ at 2.9 Å", "bare_work_function_eV": 4.1}, "film": {"formula": "Co2MnSi", "space_group": "Fm-3m", "lattice_lengths_A": [5.573, 5.573, 5.573], "face": "(110)", "cells_in_the_ending": 1, "outer_planes_before_relaxing": "Co₂MnSi, Co₂MnSi at 2.0 Å", "bare_work_function_eV": 4.71}, "fit": "1 cell of Co₂MnSi(110) on 1 of ScAl₃(110), with [1-10] along [001], in 23.5 Å² and 40 atoms; the film is strained by +3.5% and +3.5% in the plane and −3.9% along its normal", "values": {"work_of_separation_J_per_m2": 3.58, "shortest_distance_across_A": 2.35, "contact_potential_eV": 0.62}, "standard_errors": {"work_of_separation_J_per_m2": 0.1, "contact_potential_eV": 0.25, "shortest_distance_across_A": 0.07}, "definitions": {"work_of_separation_J_per_m2": "The energy to part the interface into two relaxed slabs, with the film still strained.", "shortest_distance_across_A": "The shortest distance between an atom of the substrate and one of the film.", "contact_potential_eV": "The film's work function less the substrate's, on the bare faces that join.", "standard_errors": "Rough allowances for tied endings, a field in a slab or charge in r²SCAN's bands. They aren't statistical, and leave out the method's own error."}, "search": ["the learned potential PET-MAD, with D3's dispersion, relaxed 32 placings of 2 pairs of endings, and has a work of separation of 3.45 J/m² for this one", "ScAl₃ ends, before relaxing and in one cell of its face, in Al₂, ScAl at 1.4 Å, Al₂ at 2.9 Å", "Co₂MnSi ends, before relaxing and in one cell of its face, in Co₂MnSi, Co₂MnSi at 2.0 Å", "the potential has no spin, and was given Ni in place of Co", "in the search, ferromagnetic Co₂MnSi kept its bulk's structure throughout"], "other_endings": ["in the same DFT with ScAl₃ ending in ScAl, Al₂ at 1.4 Å, ScAl at 2.9 Å, which ranks 0.21 J/m² behind: contact potential +1.12 eV and work of separation 3.37 J/m²", "another pair of endings ties with the first, in this ranking or in the potential's alone, so its values could have come first"], "bonding": "shortest distance across 2.35 Å (Co–Al, the film's atom first); contacts within 1.17 times their covalent radii and 0.7 Å of both atoms' shortest: Co–Al 17.0 per nm² at 2.35–2.41 Å, Mn–Al 8.5 per nm² at 2.66–2.67 Å, Mn–Sc 4.2 per nm² at 3.36 Å", "structure": {"cell_A": [[4.079, 0.0, 0.0], [0.0, 5.769, 0.0], [0.0, 0.0, 34.56]], "symbols": "Sc Al Al Al Sc Al Al Al Sc Al Al Al Sc Al Al Al Co Co Mn Si Co Co Mn Si Co Co Mn Si Co Co Mn Si Co Co Mn Si Co Co Mn Si", "substrate_atoms": 16, "positions_from_the_learned_potential_A": [[4.08, 0.01, 6.65], [0.0, 2.89, 6.68], [2.04, 1.46, 8.06], [2.04, 4.32, 8.05], [4.08, 2.89, 9.61], [4.08, 0.0, 9.54], [2.04, 4.34, 10.99], [2.04, 1.44, 10.99], [4.08, 0.0, 12.44], [0.0, 2.89, 12.46], [2.04, 1.41, 13.9], [2.04, 4.33, 13.88], [0.0, 2.86, 15.32], [0.01, 5.75, 15.47], [2.04, 4.36, 16.59], [2.04, 1.37, 16.64], [4.07, 2.84, 27.91], [4.07, 5.72, 27.91], [2.03, 4.28, 27.91], [2.03, 1.39, 27.91], [2.03, 5.72, 26.02], [2.03, 2.84, 26.02], [4.07, 1.39, 26.02], [4.07, 4.28, 26.02], [4.07, 2.84, 24.12], [4.07, 5.72, 24.12], [2.03, 4.28, 24.12], [2.03, 1.39, 24.12], [2.03, 5.72, 22.23], [2.03, 2.84, 22.23], [4.07, 1.39, 22.23], [4.07, 4.28, 22.23], [4.07, 2.84, 20.34], [4.07, 5.72, 20.34], [2.03, 4.28, 20.34], [2.03, 1.39, 20.34], [2.03, 5.72, 18.44], [2.03, 2.84, 18.44], [4.07, 1.39, 18.44], [4.07, 4.28, 18.44]], "relaxed_positions_A": [[4.08, 0.01, 6.65], [0.0, 2.89, 6.68], [2.04, 1.46, 8.06], [2.04, 4.32, 8.05], [4.08, 2.89, 9.61], [4.08, 0.0, 9.54], [2.04, 4.34, 10.99], [2.04, 1.44, 10.99], [4.08, 0.0, 12.44], [0.0, 2.89, 12.5], [2.04, 1.43, 13.92], [2.04, 4.34, 13.92], [0.0, 2.87, 15.4], [0.0, 5.77, 15.41], [2.04, 4.41, 16.68], [2.04, 1.35, 16.69], [4.09, 2.84, 28.14], [4.09, 5.72, 28.14], [2.05, 4.28, 28.14], [2.05, 1.39, 28.14], [2.05, 5.72, 26.25], [2.05, 2.84, 26.25], [4.09, 1.39, 26.25], [4.09, 4.28, 26.25], [4.09, 2.84, 24.35], [4.09, 5.72, 24.35], [2.05, 4.28, 24.35], [2.05, 1.39, 24.35], [2.05, 5.74, 22.42], [2.05, 2.81, 22.43], [4.08, 1.39, 22.42], [4.09, 4.28, 22.42], [4.08, 2.83, 20.46], [4.08, 5.74, 20.48], [2.05, 4.26, 20.53], [2.05, 1.42, 20.49], [2.05, 5.7, 18.64], [2.05, 2.9, 18.5], [4.08, 1.38, 18.41], [4.09, 4.3, 18.65]], "largest_force_eV_per_A": 0.061}, "run_times": ["structure search with the learned potential PET-MAD and D3 (40 atoms): 94 s on 16 vCPUs (AMD EPYC).", "r²SCAN+rVV10 relaxation of a slab in our DFT code, 5 runs (16 to 40 atoms): 16 to 262 s each on 16 vCPUs (AMD EPYC, Intel Xeon).", "r²SCAN+rVV10 single point of a slab in our DFT code, 5 runs (16 to 40 atoms): 10 to 153 s each on 16 vCPUs (AMD EPYC, Intel Xeon)."]}